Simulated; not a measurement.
{"formula": "MnGeS4", "space_group": "C2/m", "property": "infrared spectrum", "method": {"name": "r²SCAN+rVV10, from the harmonic vibrations at Γ and the Born charges, with those charges from Berry phases, and with the electronic permittivity in PBEsol+U (U = 3.9 eV on Mn)", "program": "dft", "known_error": "In our tests of r²SCAN on 200 measured infrared and Raman lines of 41 crystals, half of the frequencies were within 1.6% and nine in ten within 7%, soft ones worst, but no intensity was compared with a measurement; none of those tests was on a magnet."}, "notes": ["By symmetry, the optical modes are 4Ag + 2Bg, seen in Raman spectra alone; and 3Au + 6Bu, seen in infrared spectra alone.", "Only a few kinds of bond are examined in naming a mode's motion, so it may also stretch others.", "The lines are at their harmonic, transverse frequencies. Stability away from Γ wasn't calculated. Intensities are areas, averaged over directions and for a mole of the formula as it's written. A relative one has the largest as 100, and is null where symmetry forbids the line. Brackets give the direction of the field that is absorbed. Only the main shares of the kinetic energy are given.", "The remaining notes are on the crystal's structure and ground state.", "Without a U, the gap in r²SCAN+rVV10 of a compound with moments on an open d shell can be several times too narrow.", "r²SCAN+rVV10 can choose the wrong magnetic order, or give one to a crystal that really has none."], "caution": "Some of these results are doubtful; see the notes after them.", "structure": {"cell": {"a": 12.874, "b": 3.387, "c": 5.877, "beta": 116.56}, "sites": [["Mn", "2a", 0, 0, 0], ["Ge", "2d", 0, 0.5, 0.5], ["S", "4i", 0.1171, 0, 0.4422], ["S", "4i", 0.3849, 0, 0.0488]], "relaxed_in": "r²SCAN+rVV10", "starting_structure": "a calculated one from the Alexandria database"}, "values": {"infrared_active_lines": 9, "strongest_line_cm-1": 266, "its_intensity_km_per_mol": 1060, "total_intensity_km_per_mol": 2949, "highest_polar_longitudinal_frequency_cm-1": 390, "lines": [{"frequency_cm-1": 122, "symmetry": "Bu (⊥ b)", "relative_intensity": 0, "raman_active": false, "kinetic_energy": "Ge 39%, Mn 34%, S 27%"}, {"frequency_cm-1": 128, "symmetry": "Au (∥ b)", "relative_intensity": 6, "raman_active": false, "kinetic_energy": "Ge 46%, S 28%, Mn 26%"}, {"frequency_cm-1": 193, "symmetry": "Bu (⊥ b)", "relative_intensity": 43, "raman_active": false, "kinetic_energy": "Ge 51%, S 39%"}, {"frequency_cm-1": 220, "symmetry": "Bg", "relative_intensity": null, "raman_active": true, "kinetic_energy": "S 100%", "motion": "stretches Ge–S"}, {"frequency_cm-1": 244, "symmetry": "Ag", "relative_intensity": null, "raman_active": true, "kinetic_energy": "S 100%", "motion": "stretches Ge–S"}, {"frequency_cm-1": 244, "symmetry": "Au (∥ b)", "relative_intensity": 36, "raman_active": false, "kinetic_energy": "S 73%, Ge 26%", "motion": "stretches Ge–S"}, {"frequency_cm-1": 252, "symmetry": "Bg", "relative_intensity": null, "raman_active": true, "kinetic_energy": "S 100%", "motion": "stretches Mn–S"}, {"frequency_cm-1": 261, "symmetry": "Ag", "relative_intensity": null, "raman_active": true, "kinetic_energy": "S 100%", "motion": "stretches Mn–S"}, {"frequency_cm-1": 266, "symmetry": "Au (∥ b)", "relative_intensity": 100, "raman_active": false, "kinetic_energy": "Mn 50%, S 49%", "motion": "stretches Mn–S"}, {"frequency_cm-1": 276, "symmetry": "Bu (⊥ b)", "relative_intensity": 87, "raman_active": false, "kinetic_energy": "S 53%, Mn 32%", "motion": "stretches Ge–S and Mn–S"}, {"frequency_cm-1": 304, "symmetry": "Bu (⊥ b)", "relative_intensity": 0, "raman_active": false, "kinetic_energy": "S 86%", "motion": "stretches Ge–S"}, {"frequency_cm-1": 322, "symmetry": "Ag", "relative_intensity": null, "raman_active": true, "kinetic_energy": "S 100%", "motion": "stretches Mn–S"}, {"frequency_cm-1": 337, "symmetry": "Ag", "relative_intensity": null, "raman_active": true, "kinetic_energy": "S 100%", "motion": "stretches Ge–S"}, {"frequency_cm-1": 357, "symmetry": "Bu (⊥ b)", "relative_intensity": 1, "raman_active": false, "kinetic_energy": "S 45%, Mn 38%, Ge 17%", "motion": "stretches Mn–S"}, {"frequency_cm-1": 386, "symmetry": "Bu (⊥ b)", "relative_intensity": 4, "raman_active": false, "kinetic_energy": "S 49%, Mn 38%", "motion": "stretches Mn–S"}]}, "ground_state": {"method": "r²SCAN+rVV10", "program": "dft", "energy_above_hull_meV_per_atom": 58, "magnetic_order": "antiferromagnetic"}, "notes_on_the_results": {"notes": ["HSE06 gave no electronic permittivity. The response to a field didn't converge with the k-points of our usual mesh, and no finer one was run. So PBEsol stood in for HSE06, with a U of 3.9 eV on Mn. In our tests PBEsol+U's value was 8 to 34% above HSE06's in seven magnets, and 81% in one with a narrow gap, so it doesn't compare well with another crystal's in HSE06.", "The second strongest line, at 276 cm⁻¹, is 87% as strong as the strongest, so a small error could make them change places.", "The Born charges, as means over directions and each element's atoms, are 2.98 for Mn, 3.92 for Ge and −1.73 for S. A line's dipole needn't follow from the mean Born charges, since their principal values run from 0.68 to 5.14 for Mn, from 0.98 to 6.21 for Ge and from −2.98 to −0.33 for S."]}, "run_times": {"this_property": ["r²SCAN+rVV10 finite-difference Γ-point phonons with their ground state (12 atoms, 120 k-points, spin-polarised): 3.5 min on 16 vCPUs (Intel Xeon).", "r²SCAN+rVV10 single point with Berry-phase polarisation, 13 runs (12 atoms, 11×11×11 k-mesh, spin-polarised): 49 s to 5.7 min each on 16 vCPUs, summing to 32 min.", "HSE06 single point (12 atoms, 40 k-points, spin-polarised): 25 s on 16 vCPUs (Intel Xeon).", "HSE06 DFPT permittivity and Born charges with their ground state (12 atoms, 40 k-points, spin-polarised): 25 min on 32 vCPUs (Intel Xeon).", "PBEsol+U single point, 12 runs (12 atoms, spin-polarised): from 7 s to 17 s (both of those: 48 k-points) on 4 vCPUs (Intel Xeon), summing to 2.4 min.", "PBEsol+U single point (12 atoms, 225 k-points, spin-polarised): 5 s on 16 vCPUs (AMD EPYC).", "PBEsol+U search for the lowest filling of the orbitals, 2 runs (12 atoms, 24 k-points, spin-polarised, light settings): 12 to 14 s each on 4 vCPUs (Intel Xeon).", "PBEsol+U single point with band energies, 3 runs (12 atoms, 225 k-points, spin-polarised): from 5 s (bands at 37 k-points) to 22 s (bands at 30 k-points) on 16 vCPUs, summing to 48 s.", "PBEsol+U DFPT permittivity and Born charges with their ground state (12 atoms, 225 k-points, further k-points of its own for the field's response, spin-polarised): 2.2 min on 16 vCPUs (Intel Xeon).", "Together these used 24 vCPU-hours."]}}